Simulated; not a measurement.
{"formula": "PbCrO4", "space_group": "P2_1/c", "property": "the bulk modulus, at the volume where the RPA's energy is least", "method": {"name": "the RPA on the bulk modulus, starting from the crystal as relaxed in r²SCAN", "program": "VASP 6.6.1; our DFT code", "by_quantity": ["bulk modulus: RPA"], "in_general": "Exact exchange plus correlation in the random-phase approximation (RPA), on r²SCAN's orbitals, at five volumes, without vibrations. The ground state's own method gives the curve's shape. Against measurements listed by Goldzak et al. (2022) and Levämäki et al. (2014), it missed on average by 2% for seven simple insulators, 4% for ten nonmagnetic transition metals and 7% for five soft metals. r²SCAN missed by 3, 8 and 6%. VASP gives the exchange and correlation energies, or our DFT code for a soft metal, and in a check the other repeats them. Our own scripts choose the cells, combine and extrapolate the runs, and fit the curve.", "caveats": ["The error is judged from the energies' scatter and their changes with the settings, and from the error of the volume, on which a modulus depends steeply. It leaves out the RPA's own error."]}, "notes": ["VASP calculated the energy by the RPA, with exact exchange, on r²SCAN's orbitals, at 12.02, 13.29, 14.69, 16.23 and 17.94 Å³ per atom. The cell's shape changes as it does under a slight pressure in r²SCAN. At each volume, r²SCAN relaxed the atoms.", "The error is judged from the energies' scatter and their changes with the settings, and from the error of the volume, on which a modulus depends steeply. It leaves out the RPA's own error. The calculations went as far as 16 k-points."], "values": {"bulk_modulus_by_the_RPA_in_GPa": 54}, "structure": {"cell": {"a": 6.805, "b": 7.437, "c": 8.741, "beta": 127.18}, "sites": [["Pb", "4e", 0.1803, 0.1406, 0.2825], ["Cr", "4e", 0.3206, 0.6649, 0.2013], ["O", "4e", 0.1437, 0.6556, 0.6267], ["O", "4e", 0.1936, 0.509, 0.2486], ["O", "4e", 0.3472, 0.5995, 0.0333], ["O", "4e", 0.3983, 0.2113, 0.1125]], "relaxed_in": "r²SCAN", "starting_structure": "a measured one from the Crystallography Open Database"}, "notes_on_the_results": {"notes": ["Bulk modulus by the RPA: 54 ± 7 GPa, at zero pressure and without vibrations. That is at 14.59 Å³ per atom, where its energy is least.", "From the same cells r²SCAN gives 47 GPa, at its own 14.69 Å³ per atom. The two methods' own moduli differ by no more than the error, so this doesn't settle which is the larger.", "At those volumes the RPA's energy lies 125, 31, 0, 27 and 72 meV per atom above the lowest of them, and r²SCAN's figures are 120, 26, 0, 17 and 52.", "r²SCAN's curve is scaled and tilted to fit the RPA's energies, which scatter about it by 3.5 meV per atom. The symmetry is kept, so nothing here tests whether the crystal is stable."], "on_the_method": {"uncertainty_of_the_calculation": {"bulk modulus": "6.7 GPa"}}}, "run_times": {"this_calculation": ["Our DFT code, r²SCAN relaxation in a fixed cell, 9 runs (24 atoms, 120 k-points): from 20 s (1 step) to 6.8 min (11 steps) on 16 vCPUs, summing to 20 min."]}}